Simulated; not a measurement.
{"formula": "Cu2TiS4", "space_group": "Imma", "property": "surface energy and work function", "of": {"face": "(0 0 1)", "terminations": ["2 S, with 2 Cu at 0.20 Å beneath it as cut", "Cu, with 2 S at 1.44 Å beneath it as cut"]}, "method": {"name": "r²SCAN on a slab", "program": "dft", "known_error": "In our r²SCAN tests, work functions were 0.2 eV too low on average and up to 0.7 (37 faces of 16 crystals), and five elements' mean surface energies within 21% of measurement; compounds' are untested."}, "notes": ["The surface stress is rough: in our test on one face of a metal, it went from 0.8 to 1.9 N/m with the mesh and the thickness.", "The cut breaks 8.7 Cu–S (2.26 to 2.90 Å) and 4.4 Ti–S (2.53 Å) bonds per nm², for the two new faces together.", "The slab's two sides differ, so its energy and stress are their means, and any pair of numbers is in the order of the terminations.", "The slab is bare and stoichiometric. A learned potential (PET-OMat) chose its cut and starting positions, from which r²SCAN relaxed it, with its middle held. A reconstruction may have been missed, and no other thickness was tried.", "The remaining notes are on the crystal's structure and ground state.", "r²SCAN puts Cu's and Ag's filled d levels too high, so such a compound's gap is typically 0.6 to 1.1 eV too narrow, and can close."], "caution": "Some of these results are doubtful; see the notes after them.", "structure": {"cell": {"a": 6.658, "b": 6.868, "c": 10.884}, "sites": [["Cu", "4a", 0, 0, 0], ["Cu", "4e", 0, 0.25, 0.6007], ["Ti", "4c", 0.25, 0.25, 0.25], ["S", "8h", 0, 0.0055, 0.2667], ["S", "8i", 0.2227, 0.25, 0.0186]], "relaxed_in": "r²SCAN", "starting_structure": "a calculated one from the Alexandria database", "slab": {"atoms": 28, "thickness_A": 10.9, "surface_cell": {"a": 6.66, "b": 6.87, "gamma": 90.0}}}, "values": {"mean_surface_energy_J_per_m2": 0.41, "work_function_eV": [6.11, 5.79], "mean_tensile_surface_stress_averaged_over_directions_N_per_m": -0.1, "outer_atoms_move_out_from_slab_middle_A": [{"S": -0.08}, {"Cu": -2.36}]}, "ground_state": {"method": "r²SCAN", "program": "dft", "energy_above_hull_meV_per_atom": 46, "magnetic_order": "none"}, "notes_on_the_results": {"notes": ["Relaxing moves Cu atoms by up to 2.4 Å, so the values are of a face that has rearranged, and may no longer end as it was cut.", "Another cut of this face gives 0.45 J/m², as the mean of its two sides."]}, "run_times": {"this_property": ["The learned potential PET-OMat, first guess at the structure, which DFT may not use (14 atoms): 18 s on 4 vCPUs (AMD EPYC).", "The learned potential PET-OMat, screening and relaxations of candidate slabs, 3 runs (at most 112 atoms): from 2.1 min (1 face) to 14 min (12 faces) on 16 vCPUs (AMD EPYC), summing to 18 min.", "r²SCAN relaxation in a fixed cell (28 atoms, 36 k-points, cell with vacuum, 5 steps): 2.1 min on 4 vCPUs (Intel Xeon 6975P-C).", "r²SCAN relaxation in a fixed cell, 4 runs (56 atoms, cell with vacuum): from 83 s (18 k-points, 6 steps) to 2.9 min (20 k-points, 6 steps) on 16 vCPUs, summing to 8.5 min.", "r²SCAN single point, 3 runs: from 2.3 min (14 atoms, 864 k-points) to 7.2 min (28 atoms, 72 k-points, cell with vacuum) on 4 vCPUs, summing to 16 min.", "r²SCAN single point (28 atoms, 480 k-points): 6 s on one H100 GPU.", "r²SCAN single point, 6 runs: from 1.8 min (56 atoms, 45 k-points, cell with vacuum) to 5.0 min (28 atoms, 480 k-points) on 16 vCPUs (Intel Xeon), summing to 17 min.", "Together these used 13 vCPU-hours and 6 s of an H100.", "These runs were for 5 cuts of its faces together."]}}